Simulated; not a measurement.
{"formula": "La2SiO5", "space_group": "P2_1/c", "property": "core-level binding energy in X-ray photoemission", "of": {"line": "La 3d5/2"}, "method": {"name": "HSE06 without the valence electrons' spin–orbit coupling, with a core electron taken out of one atom in a supercell of 64 atoms, and the valence electrons relaxed (ΔSCF)", "program": "dft", "known_error": "In our tests without moments, this calculation in HSE06 put 15 measured lines of elements past Ti too low by 0.4 to 2.8 eV, so only differences between one element's crystals should be set against measurements."}, "notes": ["The hole leaves the supercell charged. The DFT code adds 0.57 eV for its periodic images, with the electrons' permittivity of 3.5 to 3.7 that it gives in r²SCAN.", "Counted from the valence band's top, an energy tells as much of that top as of the atom's charge, and a spectrum that is counted from the Fermi level would lie higher.", "A real line of La is often split, since a hole can change the filling of the f shell or couple to it, and this gives only one energy for it.", "The sites of La are numbered as the structure lists them, and a value without a site is the mean over its atoms.", "The energies are the calculation's own, with no measured line to set their scale. In the supercell, the DFT code's search for a lower state of the electrons was off. Satellites, vibrations and surfaces are left out.", "The remaining notes are on the crystal's structure and ground state.", "A crystal with this formula and space group has been made, but this one began from another, predicted structure, and needn't have the same arrangement of atoms.", "The gap in r²SCAN is typically 20 to 30% too narrow, by our tests."], "structure": {"cell": {"a": 4.28, "b": 10.501, "c": 10.494, "beta": 90.72}, "sites": [["La", "4e", 0.2398, 0.0626, 0.139], ["La", "4e", 0.2447, 0.7081, 0.0787], ["Si", "4e", 0.3325, 0.1359, 0.7004], ["O", "4e", 0.2322, 0.2476, 0.2987], ["O", "4e", 0.2336, 0.5137, 0.2216], ["O", "4e", 0.2471, 0.5973, 0.4821], ["O", "4e", 0.2617, 0.1863, 0.5557], ["O", "4e", 0.2928, 0.6339, 0.7675]], "relaxed_in": "r²SCAN", "starting_structure": "a calculated one from the Alexandria database"}, "values": {"binding_energy_from_the_valence_band_top_eV": 826.98, "binding_energy_from_the_valence_band_top_by_site_eV": {"La1": 826.86, "La2": 827.09}, "counted_from": "the valence band's top"}, "ground_state": {"method": "r²SCAN", "program": "dft", "energy_above_hull_meV_per_atom": 66, "magnetic_order": "none"}, "notes_on_the_results": {"notes": ["The same calculation in plain r²SCAN gives a mean of 829.37 eV. Part of that difference is the core's own, and alike in all of the element's crystals.", "The remaining notes are on the crystal's structure and ground state.", "The crystal lies 66 meV per atom above another structure of this formula, one from the Materials Project in space group P2_1/c too but with its atoms arranged differently."]}, "run_times": {"this_property": ["HSE06 single point (32 atoms, 8 k-points): 22 s on 16 vCPUs (AMD EPYC).", "r²SCAN DFPT permittivity and Born charges with their ground state (32 atoms, 24 k-points, further k-points of its own for the field's response): 29 s on 16 vCPUs (AMD EPYC).", "pydefect, image-charge correction: 1 s on 4 vCPUs (AMD EPYC).", "HSE06 ΔSCF core-level binding energy from a ground state and a spin-polarised core-hole run, 2 runs (64 atoms, 4 k-points): 27 to 45 min each on 32 vCPUs (AMD EPYC).", "r²SCAN single point (32 atoms, 8 k-points): 13 s on 4 vCPUs (AMD EPYC).", "r²SCAN ΔSCF core-level binding energy from a ground state and a spin-polarised core-hole run, 2 runs (64 atoms, 4 k-points): 2.7 to 2.8 min each on 16 vCPUs (AMD EPYC).", "Together these used 40 vCPU-hours."]}}